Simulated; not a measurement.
{"formula": "ScZr2Sn", "space_group": "P4/mmm", "property": "magnetic ordering temperature, exchange couplings and magnons", "method": {"name": "r²SCAN linear response, with a classical Monte Carlo", "program": "The DFT code and UppASD 6.0.2"}, "notes": ["The spins are turned slightly, with all the electrons free to relax, and the energy is mapped on E = −Σ J e·e over pairs of unit vectors, so a positive J favours parallel spins.", "The response is on a k-mesh of 486 points, with 92 empty bands and a smearing of 0.1 eV.", "The Curie–Weiss temperature is much rougher than an ordering temperature, and can have the wrong sign where couplings compete.", "A coupling's neighbours are the number of such pairs that an atom of its first site has, on average.", "The values leave out spin–orbit coupling."], "caution": "Some of these results are doubtful; see the notes after them.", "structure": {"cell": {"a": 4.432, "c": 4.549}, "sites": [["Sc", "1a", 0, 0, 0], ["Zr", "2e", 0, 0.5, 0.5], ["Sn", "1c", 0.5, 0.5, 0]], "relaxed_in": "r²SCAN", "starting_structure": "a calculated one from the Alexandria database"}, "values": {"neel_temperature_K": 56, "mean_field_temperature_K": 61, "curie_weiss_temperature_K": 3.3, "model_keeps_the_order": true, "magnon_bandwidth_meV": 90, "fastest_magnon_speed_km_per_s": null, "mean_spins_with_what_they_induce_μB": {"Zr": 0.45}, "chief_couplings": [{"pair": "Zr–Zr", "distance_Å": 3.13, "neighbours": 4, "spins": "opposed", "J_meV": -0.41}, {"pair": "Zr–Zr", "distance_Å": 4.43, "neighbours": 2, "spins": "parallel", "J_meV": 1.13}, {"pair": "Zr–Zr", "distance_Å": 4.43, "neighbours": 2, "spins": "parallel", "J_meV": -0.09}, {"pair": "Zr–Zr", "distance_Å": 5.52, "neighbours": 8, "spins": "parallel", "J_meV": 0.47}, {"pair": "Zr–Zr", "distance_Å": 6.27, "neighbours": 4, "spins": "parallel", "J_meV": 0.46}, {"pair": "Zr–Zr", "distance_Å": 6.35, "neighbours": 4, "spins": "opposed", "J_meV": -0.26}, {"pair": "Zr–Zr", "distance_Å": 6.35, "neighbours": 4, "spins": "opposed", "J_meV": -0.12}, {"pair": "Zr–Zr", "distance_Å": 7.74, "neighbours": 8, "spins": "opposed", "J_meV": -0.4}, {"pair": "Zr–Zr", "distance_Å": 9.91, "neighbours": 4, "spins": "parallel", "J_meV": 0.3}, {"pair": "Zr–Zr", "distance_Å": 9.91, "neighbours": 4, "spins": "parallel", "J_meV": 0.1}]}, "ground_state": {"method": "r²SCAN", "program": "dft", "energy_above_hull_meV_per_atom": 72, "magnetic_order": "antiferromagnetic", "kind_of_order_is_decided_in_this_method": false}, "notes_on_the_results": {"notes": ["No d or f shell in it has a moment of over 0.25 μB, so the model takes the atoms with the largest moments for its spins. Such moments needn't act as rigid spins, so its temperatures may be far off.", "In this calculation it is a metal.", "All of one atom's couplings add up to: Zr +15.8 meV. In such a sum each counts as positive where it favours this order. The model fades them out between 7 and 14 Å, and each sum is of the faded ones, though the chief couplings are given whole. In the model, parallel spins lie 7.4 meV per spin above this order, with the structure held.", "In the model this order is stable against every small turn, so no spiral, canting or other order lies lower.", "Moments this small change their size as they turn, which the model leaves out, so the temperatures may be wrong by a factor of two or more.", "The magnons are from linear spin-wave theory without anisotropy. The higher magnons would be broadened by the electrons' spin flips. The model holds these small moments at a fixed size, so its magnons may be far off.", "With all its spins parallel, the crystal lies 1.2 meV per spin above this order in r²SCAN, which is far less than in the model. The long magnons' speed rests on that energy, so the model's, 27 km/s, isn't given as a value.", "The remaining notes are on the crystal's structure and ground state.", "Another structure of this formula, one from Alexandria in space group Cmcm, lies 62 meV per atom below the crystal.", "The magnetic order is undecided, since the lowest states are too close to rank with confidence. DFT often gives a metal weak moments that the real one lacks, so this one's may not be real."]}, "run_times": {"this_property": ["r²SCAN single point (8 atoms, 72 k-points, spin-polarised, light settings): 14 s on 4 vCPUs (Intel Xeon).", "r²SCAN single point with exchange couplings (8 atoms, 486 k-points, spin-polarised): 10 min on 16 vCPUs (AMD EPYC).", "UppASD, classical Heisenberg Monte Carlo temperature scan with the model's ground state and spin waves (4 spins and 500 couplings per cell, supercells of some thousands of spins): 27 s on 16 vCPUs (AMD EPYC).", "Together these used 2.8 vCPU-hours."]}}